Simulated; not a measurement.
{"material": "amorphous SiO₂/largely crystalline HfO₂ with an oxide layer of 75% Al and 25% Ho", "family": "dipole layers between amorphous silica and largely crystalline hafnia", "design": {"dopant": "Al", "codopant": "Ho", "share": 25}, "added_cations_1e14_per_cm2": {"Al": 5.44, "Ho": 1.81}, "method": "Learned potentials made this structure. NEP89 quenched the two films, and PET-MAD relaxed them, and then, with every mass set to 25 u, melted the middle of the stack at 5000 K, held it at 3200 K for 4.5 ps, cooled it to 1400 K in 9 ps and then to 100 K, and relaxed it. r²SCAN in our DFT code at 500 eV (PAW, Γ point, dipole correction) then relaxed it for up to 12 steps, towards 0.12 eV/Å. Atoms tagged 0 stayed where the potentials put them, and those tagged 2 moved as one body. The undoped stacks' and crystalline oxides' values were calculated beforehand in our DFT code, with the same PAW files. A threshold shift is the vacuum step of a blank, which is the same stack with a layer of HfO₂, less this stack's. The learned potential is poor for open 4f shells, so it melted Y in place of Ho, and only the DFT relaxation tells the two apart. There Ho is trivalent, with its 4f electrons held in the core, so their levels are left out of the gap.", "check_against_measurements": "This method missed its check: for six elements, differences between mean shifts were 0.32 V off, where 0.25 was allowed and predicting no change gives 0.44. That supports a large change's direction, and not its size. The other quantities are unchecked. Measured with Al alone, in other stacks: +40 mV for each 10¹⁴/cm² (Suarez-Segovia et al., IEEE Electron Device Letters), and +0.12 V for 0.56 nm of its oxide (Zheng et al., IEEE Transactions on Electron Devices, 2022). No measured shift was compared for Ho.", "limits": "There is no silicon channel, gate metal or fixed charge, and the layer was put at the interface by hand. The potentials have no explicit long-range electrostatics. PET-MAD's energies favour large dipoles more than r²SCAN's do, so it probably exaggerates differences between layers. The slab's free faces can set its gap. The melt's height is fixed by an assumed volume for each oxide, which the added thickness mostly repeats.", "note": "This is one small glass. Its step scatters from glass to glass by 0.6 to 1.2 V, depending on the layer, so only the mean of many is a prediction. A state's shares are as our DFT code divides it among the atoms, and another division would give other shares.", "caution": "Some of these results are doubtful; see the notes after them.", "zero_of_the_shifts": "The blank only adds HfO₂ to HfO₂, which should shift nothing, yet its vacuum step lies 0.26 ± 0.05 V from that of the stack with no layer, for an unknown cause. So the zero of these shifts is unsure by about that much, and those from the blank were mostly more negative than the measured ones.", "threshold_shift_of_all_cells_V": {"mean": 0.084, "standard_error": 0.072, "cells": 127, "mean_from_the_stack_with_no_layer": 0.348}, "r2SCAN": {"vacuum_step_hafnia_less_silica_eV": -1.38, "slab_gap_eV": 4.39, "highest_filled_state_shares": {"O": 0.95, "Si": 0.0, "Hf": 0.05, "Al": 0.0, "Ho": 0.0}, "lowest_empty_state_shares": {"O": 0.44, "Si": 0.0, "Hf": 0.55, "Al": 0.01, "Ho": 0.0}, "threshold_shift_V": -0.544, "largest_force_left_eV_per_angstrom": 0.061, "dopants": {"Al": {"effective_coordination_number": 4.06, "oxygen_bond_angstrom": 1.777, "share_of_its_oxygens_on_Si": 0.42, "share_of_its_oxygens_on_Hf": 0.67}, "Ho": {"effective_coordination_number": 5.0, "oxygen_bond_angstrom": 2.267, "share_of_its_oxygens_on_Si": 0.09, "share_of_its_oxygens_on_Hf": 0.91}}, "Si_O_Si_bridges": 43, "oxygens_on_one_Si": 10, "O_O_bonds": 0}, "structure_from_the_learned_potentials": {"cell_angstrom": [10.5, 10.5, 29.0], "elements": "O O O O O Si O Si O O O O Si O Si O Si O Si O O O O Si O Si Si Si O Si O O O Si O Si Si O Si Si O O Si O O Si O Si O O O O O O O Si Si O O O O Si O O O O O O Si O O Si O O O O Hf O Hf Hf Hf Hf O O O O O O O Hf O O O O O O Hf O Hf Hf O O O O O O Hf O O O O Hf O Hf O O O Hf O Hf O O O O Hf O O O O O Hf Hf Hf O O Hf Hf O O Hf O Hf Hf Hf Al Ho O O O O O O O O Al Al Al O Al O O Ho Al O", "tags": "11101000101010011001111111101001000111111101001000110011101000000100001011211122222121222121112122121111212211212121222222112212221211111211211211111111111111111111", "positions_angstrom": [[3.343, 2.239, 9.845], [2.452, 7.595, 9.883], [5.865, 5.616, 11.597], [7.817, 4.798, 8.158], [10.278, 4.483, 12.645], [1.522, 1.25, 6.407], [5.402, 3.393, 7.901], [4.64, 0.647, 6.538], [5.172, 8.034, 13.966], [2.52, 8.545, 5.587], [4.16, 4.788, 9.929], [1.077, 5.396, 6.888], [4.146, 0.85, 9.52], [9.558, 6.74, 8.119], [8.636, 4.002, 7.002], [9.193, 1.276, 9.458], [2.165, 7.475, 11.446], [3.071, 0.876, 6.293], [10.462, 2.067, 8.76], [2.029, 8.952, 12.095], [0.806, 6.631, 11.606], [7.684, 6.622, 10.09], [2.378, 2.145, 12.282], [9.417, 5.387, 13.694], [9.793, 1.144, 12.224], [7.649, 9.337, 12.374], [2.254, 9.341, 13.67], [1.106, 8.886, 6.304], [8.239, 5.98, 12.732], [4.436, 5.568, 5.906], [0.708, 10.421, 5.844], [0.705, 2.402, 10.132], [4.964, 9.688, 5.905], [10.241, 6.297, 6.7], [1.336, 2.779, 5.802], [6.012, 1.246, 11.985], [4.299, 5.292, 11.454], [7.404, 1.882, 11.451], [2.102, 2.753, 10.833], [8.744, 1.012, 10.998], [3.516, 6.684, 11.968], [9.736, 5.058, 10.073], [2.011, 4.146, 6.434], [8.187, 9.974, 10.994], [1.316, 8.785, 7.931], [4.153, 4.334, 8.386], [1.79, 4.384, 10.88], [5.995, 3.208, 6.377], [0.04, 7.7, 5.922], [4.352, 5.691, 7.527], [6.875, 8.007, 12.025], [5.202, 2.054, 13.077], [7.597, 3.036, 6.271], [9.241, 5.176, 6.032], [3.034, 10.168, 9.548], [0.367, 5.091, 11.248], [7.191, 6.497, 11.632], [9.753, 3.099, 7.743], [6.368, 10.342, 12.876], [5.626, 4.54, 5.512], [3.855, 8.33, 7.826], [4.02, 8.399, 6.196], [4.667, 7.1, 5.46], [5.421, 1.825, 5.773], [1.115, 1.322, 7.952], [5.185, 0.674, 10.731], [2.792, 3.655, 7.787], [5.012, 0.698, 8.123], [2.661, 8.774, 8.848], [3.067, 4.83, 5.392], [3.796, 4.395, 12.676], [8.626, 5.834, 9.088], [3.498, 7.916, 18.805], [5.943, 3.112, 19.37], [2.187, 1.977, 23.607], [9.555, 0.81, 15.364], [4.243, 9.738, 19.335], [2.216, 2.982, 19.876], [7.437, 8.375, 23.18], [2.185, 5.788, 22.084], [0.436, 8.376, 23.182], [0.437, 3.124, 23.182], [7.437, 6.902, 21.792], [8.452, 9.026, 16.789], [0.436, 9.626, 21.598], [8.55, 3.06, 18.732], [0.437, 1.653, 21.792], [5.687, 7.23, 23.606], [0.437, 4.376, 21.599], [4.264, 6.409, 14.337], [9.184, 9.669, 23.553], [0.42, 8.224, 19.237], [5.613, 5.669, 19.924], [10.309, 6.524, 14.381], [9.185, 1.977, 23.606], [9.233, 0.42, 19.944], [3.937, 8.375, 23.183], [7.435, 1.652, 21.792], [4.048, 4.007, 19.463], [5.686, 5.788, 22.084], [7.087, 0.814, 17.632], [3.699, 0.364, 17.829], [9.288, 5.363, 19.922], [5.234, 6.576, 16.176], [2.186, 7.228, 23.608], [0.52, 0.083, 17.92], [5.685, 0.539, 22.081], [9.186, 7.228, 23.607], [3.512, 10.296, 13.942], [1.971, 5.65, 19.972], [3.934, 4.374, 21.601], [2.068, 1.495, 18.458], [7.436, 9.626, 21.596], [10.236, 9.597, 16.392], [3.934, 9.625, 21.599], [3.77, 5.366, 18.054], [2.184, 9.67, 23.556], [2.185, 0.54, 22.082], [0.436, 6.903, 21.793], [9.186, 0.54, 22.081], [5.686, 1.979, 23.607], [5.685, 4.42, 23.558], [0.974, 7.915, 16.573], [8.746, 9.389, 13.527], [7.436, 3.124, 23.182], [3.936, 1.652, 21.793], [6.707, 3.226, 16.299], [3.936, 6.901, 21.796], [7.434, 4.375, 21.599], [2.183, 4.419, 23.559], [7.454, 4.644, 19.406], [9.186, 5.789, 22.083], [6.814, 5.062, 15.753], [3.452, 2.862, 17.698], [5.712, 0.457, 19.996], [2.099, 3.934, 16.306], [1.681, 7.06, 18.425], [9.186, 4.418, 23.555], [2.104, 0.105, 19.953], [7.466, 1.43, 19.4], [5.687, 9.67, 23.555], [0.526, 4.264, 19.427], [5.222, 6.786, 18.131], [3.936, 3.124, 23.183], [9.882, 0.236, 13.688], [5.048, 1.807, 16.406], [5.696, 5.072, 14.217], [5.813, 8.8, 18.194], [2.481, 7.86, 14.317], [0.85, 9.895, 14.33], [7.074, 5.746, 17.769], [0.904, 5.305, 17.694], [0.647, 2.809, 17.841], [3.45, 2.839, 15.111], [5.156, 9.718, 14.154], [3.623, 2.777, 13.347], [1.273, 6.898, 15.164], [0.579, 3.411, 15.319], [6.844, 9.683, 16.988], [5.796, 10.279, 15.671], [2.526, 5.66, 15.378], [9.339, 2.764, 16.317], [0.285, 9.888, 19.715], [8.639, 4.627, 14.943]]}, "structure_after_r2SCAN": {"cell_angstrom": [10.5, 10.5, 29.0], "elements": "O O O O O Si O Si O O O O Si O Si O Si O Si O O O O Si O Si Si Si O Si O O O Si O Si Si O Si Si O O Si O O Si O Si O O O O O O O Si Si O O O O Si O O O O O O Si O O Si O O O O Hf O Hf Hf Hf Hf O O O O O O O Hf O O O O O O Hf O Hf Hf O O O O O O Hf O O O O Hf O Hf O O O Hf O Hf O O O O Hf O O O O O Hf Hf Hf O O Hf Hf O O Hf O Hf Hf Hf Al Ho O O O O O O O O Al Al Al O Al O O Ho Al O", "tags": "11101000101010011001111111101001000111111101001000110011101000000100001011211122222121222121112122121111212211212121222222112212221211111211211211111111111111111111", "positions_angstrom": [[3.357, 2.218, 9.841], [2.396, 7.578, 9.85], [5.834, 5.628, 11.59], [7.817, 4.798, 8.158], [10.293, 4.38, 12.6], [1.522, 1.25, 6.407], [5.402, 3.393, 7.901], [4.64, 0.647, 6.538], [5.146, 7.881, 13.942], [2.52, 8.545, 5.587], [4.168, 4.747, 9.933], [1.077, 5.396, 6.888], [4.158, 0.829, 9.522], [9.558, 6.74, 8.119], [8.636, 4.002, 7.002], [9.215, 1.245, 9.457], [2.119, 7.447, 11.411], [3.071, 0.876, 6.293], [10.462, 2.067, 8.76], [1.971, 8.911, 12.078], [0.769, 6.592, 11.603], [7.689, 6.607, 10.104], [2.416, 2.173, 12.277], [9.407, 5.242, 13.667], [9.842, 1.068, 12.209], [7.683, 9.292, 12.38], [2.241, 9.238, 13.656], [1.106, 8.886, 6.304], [8.23, 5.828, 12.704], [4.436, 5.568, 5.906], [0.708, 10.421, 5.844], [0.712, 2.404, 10.131], [4.964, 9.688, 5.905], [10.241, 6.297, 6.7], [1.336, 2.779, 5.802], [6.038, 1.185, 11.97], [4.274, 5.301, 11.437], [7.442, 1.812, 11.459], [2.119, 2.745, 10.821], [8.779, 0.95, 10.994], [3.487, 6.681, 11.899], [9.739, 5.031, 10.049], [2.011, 4.146, 6.434], [8.217, 9.911, 10.991], [1.316, 8.785, 7.931], [4.153, 4.334, 8.386], [1.811, 4.38, 10.857], [5.995, 3.208, 6.377], [0.04, 7.7, 5.922], [4.352, 5.691, 7.527], [6.937, 7.94, 12.095], [5.226, 2.044, 13.012], [7.597, 3.036, 6.271], [9.241, 5.176, 6.032], [3.041, 10.153, 9.566], [0.366, 5.05, 11.224], [7.199, 6.44, 11.644], [9.753, 3.099, 7.743], [6.369, 10.271, 12.863], [5.626, 4.54, 5.512], [3.855, 8.33, 7.826], [4.02, 8.399, 6.196], [4.667, 7.1, 5.46], [5.421, 1.825, 5.773], [1.115, 1.322, 7.952], [5.218, 0.622, 10.708], [2.792, 3.655, 7.787], [5.012, 0.698, 8.123], [2.661, 8.774, 8.848], [3.067, 4.83, 5.392], [3.794, 4.443, 12.717], [8.626, 5.834, 9.088], [3.398, 7.685, 18.743], [5.834, 2.889, 19.315], [2.073, 1.73, 23.554], [9.537, 0.698, 15.364], [4.14, 9.511, 19.275], [2.114, 2.747, 19.832], [7.323, 8.127, 23.127], [2.071, 5.541, 22.032], [0.322, 8.129, 23.13], [0.323, 2.877, 23.129], [7.323, 6.654, 21.739], [8.364, 8.851, 16.715], [0.322, 9.379, 21.545], [8.454, 2.85, 18.696], [0.323, 1.406, 21.74], [5.574, 6.982, 23.553], [0.323, 4.129, 21.547], [4.263, 6.232, 14.294], [9.07, 9.422, 23.501], [0.323, 7.997, 19.197], [5.486, 5.436, 19.867], [10.28, 6.391, 14.356], [9.072, 1.73, 23.553], [9.123, 0.194, 19.892], [3.823, 8.127, 23.13], [7.322, 1.405, 21.739], [3.929, 3.794, 19.415], [5.572, 5.541, 22.031], [6.959, 0.612, 17.609], [3.611, 0.155, 17.788], [9.183, 5.135, 19.878], [5.166, 6.353, 16.14], [2.072, 6.981, 23.556], [0.408, -0.14, 17.877], [5.572, 0.292, 22.029], [9.072, 6.98, 23.555], [3.515, 10.18, 13.89], [1.881, 5.412, 19.916], [3.82, 4.127, 21.548], [1.964, 1.275, 18.412], [7.322, 9.378, 21.544], [10.153, 9.416, 16.324], [3.82, 9.377, 21.546], [3.66, 5.136, 17.975], [2.07, 9.422, 23.504], [2.072, 0.292, 22.03], [0.323, 6.655, 21.74], [9.072, 0.293, 22.028], [5.572, 1.732, 23.554], [5.572, 4.173, 23.506], [0.925, 7.749, 16.531], [8.779, 9.343, 13.53], [7.322, 2.877, 23.13], [3.823, 1.405, 21.74], [6.654, 3.051, 16.256], [3.822, 6.654, 21.743], [7.32, 4.128, 21.546], [2.069, 4.172, 23.506], [7.352, 4.425, 19.358], [9.073, 5.542, 22.031], [6.813, 4.883, 15.729], [3.373, 2.639, 17.664], [5.603, 0.223, 19.947], [2.118, 3.798, 16.293], [1.574, 6.848, 18.375], [9.072, 4.171, 23.503], [1.988, -0.121, 19.898], [7.354, 1.223, 19.367], [5.573, 9.423, 23.503], [0.41, 4.039, 19.377], [5.124, 6.567, 18.083], [3.822, 2.877, 23.131], [9.919, 0.184, 13.689], [5.017, 1.629, 16.42], [5.774, 4.963, 14.157], [5.713, 8.579, 18.134], [2.457, 7.744, 14.27], [0.859, 9.809, 14.34], [7.002, 5.564, 17.749], [0.81, 5.088, 17.644], [0.534, 2.59, 17.822], [3.525, 2.78, 15.095], [5.142, 9.567, 14.104], [3.675, 2.78, 13.334], [1.261, 6.768, 15.108], [0.617, 3.224, 15.304], [6.752, 9.486, 16.95], [5.734, 10.123, 15.634], [2.495, 5.522, 15.331], [9.35, 2.631, 16.29], [0.17, 9.663, 19.663], [8.654, 4.447, 14.91]]}, "notes_on_the_results": {"known_limit": "Where our DFT code holds a lanthanide's 4f shell in the core, it uses pslibrary's PAW files with an added f projector. That projector was set by agreement with VASP, so a repeat in VASP isn't wholly independent. "}, "run_times": ["melt and quench of 2 cells with the learned potential PET-MAD, 64 runs (164 atoms): 3,241 to 6,886 s each on 4 vCPUs (AMD EPYC, Intel Xeon).", "r²SCAN relaxation in our DFT code, 128 runs (164 atoms): 120 to 968 s each on 16 vCPUs (AMD EPYC, Intel Xeon).", "HSE06 single point in our DFT code, 4 runs (164 atoms): 566 to 756 s each on 16 vCPUs (AMD EPYC, Intel Xeon)."]}